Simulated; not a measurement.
{"formula": "Cs2Zr(IO3)6", "space_group": "R-3", "property": "core-level binding energy in X-ray photoemission", "of": {"line": "O 1s"}, "method": {"name": "HSE06 without the valence electrons' spin–orbit coupling, with a core electron taken out of one atom in a supercell of 54 atoms, and the valence electrons relaxed (ΔSCF)", "program": "dft", "known_error": "In our tests without moments, this calculation in HSE06 missed 25 measured lines of B to Ti by 0.45 eV on average, mostly on the low side."}, "notes": ["The hole leaves the supercell charged. The DFT code adds 0.57 eV for its periodic images, with the electrons' permittivity of 3.6 to 3.7 that it gives in r²SCAN.", "Counted from the valence band's top, an energy tells as much of that top as of the atom's charge, and a spectrum that is counted from the Fermi level would lie higher.", "The sites of O are numbered as the structure lists them, and a value without a site is the mean over its atoms.", "The energies are the calculation's own, with no measured line to set their scale. In the supercell, the DFT code's search for a lower state of the electrons was off. Satellites, vibrations and surfaces are left out.", "The remaining notes are on the crystal's structure and ground state.", "The gap in r²SCAN is typically 20 to 30% too narrow, by our tests."], "values": {"binding_energy_from_the_valence_band_top_eV": 527.19, "binding_energy_from_the_valence_band_top_by_site_eV": {"O1": 527.41, "O2": 527.04, "O3": 527.12}, "counted_from": "the valence band's top"}, "structure": {"cell": {"a": 11.858, "c": 11.83}, "sites": [["Cs", "6c", 0, 0, 0.3377], ["Zr", "3a", 0, 0, 0], ["I", "18f", 0.0187, 0.398, 0.7788], ["O", "18f", 0.0371, 0.1537, 0.1076], ["O", "18f", 0.0362, 0.5793, 0.3574], ["O", "18f", 0.0601, 0.5416, 0.1297]], "relaxed_in": "r²SCAN", "starting_structure": "a measured one from the Crystallography Open Database"}, "ground_state": {"method": "r²SCAN", "program": "dft", "energy_above_hull_meV_per_atom": 0, "magnetic_order": "none"}, "notes_on_the_results": {"notes": ["The same calculation in plain r²SCAN gives a mean of 528.46 eV. Part of that difference is the core's own, and alike in all of the element's crystals."]}, "run_times": {"this_property": ["HSE06 single point (27 atoms, 18 k-points): 28 s on 16 vCPUs (AMD EPYC).", "r²SCAN DFPT permittivity and Born charges with their ground state (27 atoms, 3×3×3 k-mesh, further k-points of its own for the field's response): 18 s on 16 vCPUs (AMD EPYC).", "pydefect, image-charge correction: 2 s on 4 vCPUs (AMD EPYC).", "HSE06 ΔSCF core-level binding energy from a ground state and a spin-polarised core-hole run, 3 runs (54 atoms, 9 k-points): 20 to 22 min each on 32 vCPUs (AMD EPYC), summing to 63 min.", "r²SCAN single point (27 atoms, 18 k-points): 13 s on 4 vCPUs (AMD EPYC).", "r²SCAN ΔSCF core-level binding energy from a ground state and a spin-polarised core-hole run, 3 runs (54 atoms, 9 k-points): 1.7 to 1.8 min each on 16 vCPUs (AMD EPYC), summing to 5.3 min.", "Together these used 35 vCPU-hours."]}}